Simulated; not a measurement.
{"formula": "Mn2RhIr9", "space_group": "P4/mmm", "property": "altermagnetism and spin splitting", "method": {"name": "r²SCAN", "program": "dft", "known_error": "Its classing of a given order agreed with a second analysis for all 137 antiferromagnets in our tests, so it is as sure as the calculated order and structure."}, "notes": ["The values leave out spin–orbit coupling.", "The remaining notes are on the crystal's structure and ground state.", "r²SCAN can give a metal moments that are too large, or that the real one lacks, and can choose the wrong order."], "values": {"is_altermagnet": false, "largest_spin_moment_within_a_sphere_μB": 3.39}, "structure": {"cell": {"a": 3.822, "c": 11.48}, "sites": [["Mn", "2g", 0, 0, 0.3335], ["Rh", "1a", 0, 0, 0], ["Ir", "1c", 0.5, 0.5, 0], ["Ir", "2e", 0, 0.5, 0.5], ["Ir", "2h", 0.5, 0.5, 0.3341], ["Ir", "4i", 0, 0.5, 0.1668]], "relaxed_in": "r²SCAN", "starting_structure": "a calculated one from the Alexandria database"}, "ground_state": {"method": "r²SCAN", "program": "dft", "energy_above_hull_meV_per_atom": 23, "magnetic_order": "antiferromagnetic"}, "notes_on_the_results": {"notes": ["In the calculated order, spins are opposed in 1/5 of the Mn–Mn pairs at 3.82 Å and in half at 5.41 Å. The real crystal's pattern can be another.", "It isn't an altermagnet, since an inversion takes one spin's atoms to the other's, which makes the two spins' bands the same at every k-point. None of the orders that were searched is one."]}}